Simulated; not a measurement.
{"formula": "CsYMnCl6", "space_group": "P312", "property": "band gap", "method": {"name": "HSE06, without phonons or spin–orbit coupling", "program": "dft"}, "notes": ["The least direct gap is taken within one spin.", "HSE06's band edges were sought on its k-mesh, at points where the ground state's bands lie at or near their edges, and where its own levels pointed to a narrower gap. So a place that symmetry doesn't fix is usually taken from those bands, and is only rough.", "Excitations within a partly filled d shell can absorb light far below this gap.", "Coordinates of k are in the reciprocal axes of the conventional cell.", "The remaining notes are on the crystal's structure and ground state.", "r²SCAN+U+rVV10 can choose the wrong magnetic order, or give one to a crystal that really has none."], "caution": "The crystal's structure or ground state is in some doubt; see the notes after the results.", "structure": {"cell": {"a": 6.733, "c": 7.634}, "sites": [["Cs", "1a", 0, 0, 0], ["Y", "1d", "1/3", "2/3", 0.5], ["Mn", "1f", "2/3", "1/3", 0.5], ["Cl", "6l", 0.3792, 0.0103, 0.3045]], "relaxed_in": "r²SCAN+U+rVV10 (U = 1.7 eV on Mn)", "starting_structure": "a calculated one from the Alexandria database"}, "values": {"band_gap_eV": 5.43, "gap_type": "between opposite spins", "valence_top_at": "near k = (0, 0, 0.11)", "conduction_bottom_at": "near k = (0.33, 0.33, 0.33)", "least_direct_gap_eV": 5.5, "least_direct_gap_at": "near k = (0, 0, 0.03)", "sizes_of_the_largest_moments_within_atomic_spheres_μB": {"Mn": 4.51}}, "ground_state": {"method": "r²SCAN+U+rVV10", "program": "dft", "energy_above_hull_meV_per_atom": 42, "band_gap_eV": 4.56, "magnetic_order": "ferromagnetic", "kind_of_order_is_decided_in_this_method": false}, "notes_on_the_results": {"notes": ["The valence top is in the majority spin, and the conduction bottom in the other.", "The remaining notes are on the crystal's structure and ground state.", "The magnetic order is undecided, since the lowest states are too close to rank with confidence.", "The gap depends on the order: in r²SCAN+U+rVV10 and on the same k-points, another state, with opposed spins and no net moment, has a gap that is 0.07 eV wider."], "on_the_method": {"known_error": "We have no test on such salts of divalent manganese, and in our tests on ten ionic halides without moments, to which it gave 4 to 6 eV, HSE06 was 1.1 to 2.6 eV narrower than the measured band gap."}}, "run_times": {"this_property": ["HSE06 single point with band energies, 2 runs (9 atoms, 3×3×3 k-mesh, spin-polarised): 15 s (bands at 1 k-point) and 53 s (bands at 7 k-points) on 16 vCPUs."]}}